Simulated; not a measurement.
{"series": "A free film of a compound in the phase polar orthorhombic (Pca2₁) with (011) faces, 8 layers of cations thick, in a 1×2 cell, at its crystal's own lattice, with 3 × (OH⁻ added on the polarisation's positive face and H⁺ added on its negative one) in the cell", "what_changes": "the compound", "about": "These values are gathered from the members' own records, and the series may have further members that aren't given here. A pair of members is compared in the methods that have both. The methods disagree on it if two put it in opposite orders, each by more than any stated margin, and it's otherwise too close to tell if one is within that margin. Signs are counted likewise. A percentage is null where the mean size is within the margin. Agreement between methods doesn't show that they're right.", "quantities": [{"quantity": "the film's energy over the compound's usual crystal, against free H2O at 0 K, in meV per cation", "methods_and_checks": ["Single points, in VASP unless another code is named, on r²SCAN+rVV10 structures that the learned potential PET-MAD searched, at 0 K with static nuclei. One-shot HSE06 is HSE06's energy and levels on r²SCAN+rVV10's orbitals, without self-consistency. It hasn't been checked against measurements. A search with twice the effort, from another seed, found a lower form, by over 0.02 J/m², in 3 of 34 films with an ending or moved ions that keep their phase. The largest gain was 0.09 J/m², or 8% of their mean surface energy. The records give the forms so found, but a film with no such start may have missed as much."], "members": [{"member": "HfO2", "note": "A film that we count as having left this phase is 0.07 J/m² lower in r²SCAN+rVV10. Its faces have over 11 μC/cm² of uncancelled charge. The bare film that its change counts from is only metastable, 0.36 J/m² over one that has left the phase, in r²SCAN+rVV10.", "r²SCAN+rVV10": 421.4, "r²SCAN": 379.5, "PBEsol": 347.4, "LDA": 366.3, "one-shot HSE06": 364.6}, {"member": "ZrO2", "note": "A film that we count as having left this phase is 0.01 J/m² lower in r²SCAN+rVV10. Its faces have over 11 μC/cm² of uncancelled charge. The bare film that its change counts from is only metastable, 0.37 J/m² over one that has left the phase, in r²SCAN+rVV10. It seems to have split into two opposed polar domains, so no shift is given.", "r²SCAN+rVV10": 363.7, "r²SCAN": 325.6, "PBEsol": 306.0, "LDA": 325.4, "one-shot HSE06": 325.7}, {"member": "Hf0.5Zr0.5O2", "note": "A film that we count as having left this phase is 0.02 J/m² lower in r²SCAN+rVV10. Its faces have over 11 μC/cm² of uncancelled charge. The bare film that its change counts from lies on another cut of the crystal, so that change includes rearranging the film from one cut to the other. The bare film that its change counts from is only metastable, 0.35 J/m² over one that has left the phase, in r²SCAN+rVV10. It seems to have split into two opposed polar domains, so no shift is given.", "r²SCAN+rVV10": 382.8, "r²SCAN": 343.1, "PBEsol": 319.3, "LDA": 338.3, "one-shot HSE06": 336.8}], "agreement": {"margin": 3.0, "all methods": {"on_each_member's_sign": {"agree": 3, "disagree": 0}, "on_each_pair's_order": {"agree": 3, "disagree": 0}}, "r²SCAN against r²SCAN+rVV10": {"on_each_member's_sign": {"agree": 3, "disagree": 0}, "on_each_pair's_order": {"agree": 3, "disagree": 0}, "mean_difference": -39.9, "mean_absolute_difference_as_percent_of_the_mean_size": 10.2, "mean_absolute_difference_in_changes_between_members_as_percent_of_their_mean_size": 6.6}, "PBEsol against r²SCAN+rVV10": {"on_each_member's_sign": {"agree": 3, "disagree": 0}, "on_each_pair's_order": {"agree": 3, "disagree": 0}, "mean_difference": -65.1, "mean_absolute_difference_as_percent_of_the_mean_size": 16.7, "mean_absolute_difference_in_changes_between_members_as_percent_of_their_mean_size": 28.2}, "LDA against r²SCAN+rVV10": {"on_each_member's_sign": {"agree": 3, "disagree": 0}, "on_each_pair's_order": {"agree": 3, "disagree": 0}, "mean_difference": -46.0, "mean_absolute_difference_as_percent_of_the_mean_size": 11.8, "mean_absolute_difference_in_changes_between_members_as_percent_of_their_mean_size": 29.1}, "one-shot HSE06 against r²SCAN+rVV10": {"on_each_member's_sign": {"agree": 3, "disagree": 0}, "on_each_pair's_order": {"agree": 3, "disagree": 0}, "mean_difference": -46.9, "mean_absolute_difference_as_percent_of_the_mean_size": 12.1, "mean_absolute_difference_in_changes_between_members_as_percent_of_their_mean_size": 32.6}}}, {"quantity": "the film's gap, in eV", "methods_and_checks": ["Single points, in VASP unless another code is named, on r²SCAN+rVV10 structures that the learned potential PET-MAD searched, at 0 K with static nuclei. One-shot HSE06 is HSE06's energy and levels on r²SCAN+rVV10's orbitals, without self-consistency. The crystals' ionisation energies in HSE06, one-shot or self-consistent, against 9 from photoemission on oxides and GaN: 7% off on average (our mark is 10%), and 3 are too large in size; the changes between them are 71% off (mark 50%), and 24 of 27 go the right way. This missed our marks. A search with twice the effort, from another seed, found a lower form, by over 0.02 J/m², in 3 of 34 films with an ending or moved ions that keep their phase. The largest gain was 0.09 J/m², or 8% of their mean surface energy. The records give the forms so found, but a film with no such start may have missed as much. With hydrogen on the faces, the levels depend on which of several nearly tied arrangements is lowest. In 33 of our first 94 watered films with several forms, those within 0.1 eV of each other differed by over 0.5 eV in the vacuum's step, and by up to 1.9 eV, or 30% of an ionisation energy. One-shot gaps are wider than self-consistent ones by 10% in TiO2, 32% in CeO2, and within 5% of them in our other compounds that had both."], "members": [{"member": "HfO2", "note": "A film that we count as having left this phase is 0.07 J/m² lower in r²SCAN+rVV10. Its faces have over 11 μC/cm² of uncancelled charge. The bare film that its change counts from is only metastable, 0.36 J/m² over one that has left the phase, in r²SCAN+rVV10.", "r²SCAN+rVV10": 4.34, "one-shot HSE06": 5.48}, {"member": "ZrO2", "note": "A film that we count as having left this phase is 0.01 J/m² lower in r²SCAN+rVV10. Its faces have over 11 μC/cm² of uncancelled charge. The bare film that its change counts from is only metastable, 0.37 J/m² over one that has left the phase, in r²SCAN+rVV10. It seems to have split into two opposed polar domains, so no shift is given.", "r²SCAN+rVV10": 3.84, "one-shot HSE06": 4.99}, {"member": "Hf0.5Zr0.5O2", "note": "A film that we count as having left this phase is 0.02 J/m² lower in r²SCAN+rVV10. Its faces have over 11 μC/cm² of uncancelled charge. The bare film that its change counts from lies on another cut of the crystal, so that change includes rearranging the film from one cut to the other. The bare film that its change counts from is only metastable, 0.35 J/m² over one that has left the phase, in r²SCAN+rVV10. It seems to have split into two opposed polar domains, so no shift is given.", "r²SCAN+rVV10": 3.91, "one-shot HSE06": 5.07}], "agreement": {"margin": 0.05, "one-shot HSE06 against r²SCAN+rVV10": {"on_each_member's_sign": {"agree": 3, "disagree": 0}, "on_each_pair's_order": {"agree": 3, "disagree": 0}, "mean_difference": 1.15, "mean_absolute_difference_as_percent_of_the_mean_size": 28.5, "mean_absolute_difference_in_changes_between_members_as_percent_of_their_mean_size": 4.0}}}, {"quantity": "the energy of the change from the bare film, against free H2O at 0 K, in eV for each pair of charges", "methods_and_checks": ["Single points, in VASP unless another code is named, on r²SCAN+rVV10 structures that the learned potential PET-MAD searched, at 0 K with static nuclei. One-shot HSE06 is HSE06's energy and levels on r²SCAN+rVV10's orbitals, without self-consistency. It hasn't been checked against measurements. A search with twice the effort, from another seed, found a lower form, by over 0.02 J/m², in 3 of 34 films with an ending or moved ions that keep their phase. The largest gain was 0.09 J/m², or 8% of their mean surface energy. The records give the forms so found, but a film with no such start may have missed as much."], "members": [{"member": "HfO2", "note": "A film that we count as having left this phase is 0.07 J/m² lower in r²SCAN+rVV10. Its faces have over 11 μC/cm² of uncancelled charge. The bare film that its change counts from is only metastable, 0.36 J/m² over one that has left the phase, in r²SCAN+rVV10.", "r²SCAN+rVV10": -2.646, "r²SCAN": -2.445, "PBEsol": -2.353, "LDA": -2.73, "one-shot HSE06": -2.226}, {"member": "ZrO2", "note": "A film that we count as having left this phase is 0.01 J/m² lower in r²SCAN+rVV10. Its faces have over 11 μC/cm² of uncancelled charge. The bare film that its change counts from is only metastable, 0.37 J/m² over one that has left the phase, in r²SCAN+rVV10. It seems to have split into two opposed polar domains, so no shift is given.", "r²SCAN+rVV10": -2.591, "r²SCAN": -2.382, "PBEsol": -2.247, "LDA": -2.63, "one-shot HSE06": -2.126}, {"member": "Hf0.5Zr0.5O2", "note": "A film that we count as having left this phase is 0.02 J/m² lower in r²SCAN+rVV10. Its faces have over 11 μC/cm² of uncancelled charge. The bare film that its change counts from lies on another cut of the crystal, so that change includes rearranging the film from one cut to the other. The bare film that its change counts from is only metastable, 0.35 J/m² over one that has left the phase, in r²SCAN+rVV10. It seems to have split into two opposed polar domains, so no shift is given.", "r²SCAN+rVV10": -2.677, "r²SCAN": -2.467, "PBEsol": -2.337, "LDA": -2.712, "one-shot HSE06": -2.214}], "agreement": {"margin": 0.03, "all methods": {"on_each_member's_sign": {"agree": 3, "disagree": 0}, "on_each_pair's_order": {"agree": 2, "disagree": 0, "too_close_to_tell": 1}}, "r²SCAN against r²SCAN+rVV10": {"on_each_member's_sign": {"agree": 3, "disagree": 0}, "on_each_pair's_order": {"agree": 2, "disagree": 0, "too_close_to_tell": 1}, "mean_difference": 0.207, "mean_absolute_difference_as_percent_of_the_mean_size": 7.8, "mean_absolute_difference_in_changes_between_members_as_percent_of_their_mean_size": 10.5}, "PBEsol against r²SCAN+rVV10": {"on_each_member's_sign": {"agree": 3, "disagree": 0}, "on_each_pair's_order": {"agree": 2, "disagree": 0, "too_close_to_tell": 1}, "mean_difference": 0.326, "mean_absolute_difference_as_percent_of_the_mean_size": 12.3, "mean_absolute_difference_in_changes_between_members_as_percent_of_their_mean_size": 59.3}, "LDA against r²SCAN+rVV10": {"on_each_member's_sign": {"agree": 3, "disagree": 0}, "on_each_pair's_order": {"agree": 2, "disagree": 0, "too_close_to_tell": 1}, "mean_difference": -0.0527, "mean_absolute_difference_as_percent_of_the_mean_size": 2.0, "mean_absolute_difference_in_changes_between_members_as_percent_of_their_mean_size": 57.0}, "one-shot HSE06 against r²SCAN+rVV10": {"on_each_member's_sign": {"agree": 3, "disagree": 0}, "on_each_pair's_order": {"agree": 2, "disagree": 0, "too_close_to_tell": 1}, "mean_difference": 0.449, "mean_absolute_difference_as_percent_of_the_mean_size": 17.0, "mean_absolute_difference_in_changes_between_members_as_percent_of_their_mean_size": 52.3}}}, {"quantity": "the vacuum's level beside the polarisation's negative face, over that beside its positive one, in eV", "methods_and_checks": ["Single points, in VASP unless another code is named, on r²SCAN+rVV10 structures that the learned potential PET-MAD searched, at 0 K with static nuclei. One-shot HSE06 is HSE06's energy and levels on r²SCAN+rVV10's orbitals, without self-consistency. It hasn't been checked against measurements. A search with twice the effort, from another seed, found a lower form, by over 0.02 J/m², in 3 of 34 films with an ending or moved ions that keep their phase. The largest gain was 0.09 J/m², or 8% of their mean surface energy. The records give the forms so found, but a film with no such start may have missed as much. With hydrogen on the faces, the levels depend on which of several nearly tied arrangements is lowest. In 33 of our first 94 watered films with several forms, those within 0.1 eV of each other differed by over 0.5 eV in the vacuum's step, and by up to 1.9 eV, or 30% of an ionisation energy."], "members": [{"member": "HfO2", "note": "A film that we count as having left this phase is 0.07 J/m² lower in r²SCAN+rVV10. Its faces have over 11 μC/cm² of uncancelled charge. The bare film that its change counts from is only metastable, 0.36 J/m² over one that has left the phase, in r²SCAN+rVV10.", "r²SCAN+rVV10": -0.16, "r²SCAN": -0.16, "PBEsol": -0.11, "LDA": -0.1}, {"member": "ZrO2", "note": "A film that we count as having left this phase is 0.01 J/m² lower in r²SCAN+rVV10. Its faces have over 11 μC/cm² of uncancelled charge. The bare film that its change counts from is only metastable, 0.37 J/m² over one that has left the phase, in r²SCAN+rVV10. It seems to have split into two opposed polar domains, so no shift is given.", "r²SCAN+rVV10": 0.03, "r²SCAN": 0.03, "PBEsol": 0.07, "LDA": 0.08}, {"member": "Hf0.5Zr0.5O2", "note": "A film that we count as having left this phase is 0.02 J/m² lower in r²SCAN+rVV10. Its faces have over 11 μC/cm² of uncancelled charge. The bare film that its change counts from lies on another cut of the crystal, so that change includes rearranging the film from one cut to the other. The bare film that its change counts from is only metastable, 0.35 J/m² over one that has left the phase, in r²SCAN+rVV10. It seems to have split into two opposed polar domains, so no shift is given.", "r²SCAN+rVV10": -0.06, "r²SCAN": -0.07, "PBEsol": -0.02, "LDA": 0.0}], "agreement": {"margin": 0.05, "all methods": {"on_each_member's_sign": {"agree": 1, "disagree": 0, "too_close_to_tell": 2}, "on_each_pair's_order": {"agree": 3, "disagree": 0}}, "r²SCAN against r²SCAN+rVV10": {"on_each_member's_sign": {"agree": 2, "disagree": 0, "too_close_to_tell": 1}, "on_each_pair's_order": {"agree": 3, "disagree": 0}, "mean_difference": -0.00333, "mean_absolute_difference_as_percent_of_the_mean_size": 4.0, "mean_absolute_difference_in_changes_between_members_as_percent_of_their_mean_size": 5.3}, "PBEsol against r²SCAN+rVV10": {"on_each_member's_sign": {"agree": 1, "disagree": 0, "too_close_to_tell": 2}, "on_each_pair's_order": {"agree": 3, "disagree": 0}, "mean_difference": 0.0433, "mean_absolute_difference_as_percent_of_the_mean_size": 52.0, "mean_absolute_difference_in_changes_between_members_as_percent_of_their_mean_size": 5.3}, "LDA against r²SCAN+rVV10": {"on_each_member's_sign": {"agree": 1, "disagree": 0, "too_close_to_tell": 2}, "on_each_pair's_order": {"agree": 3, "disagree": 0}, "mean_difference": 0.0567, "mean_absolute_difference_as_percent_of_the_mean_size": 68.0, "mean_absolute_difference_in_changes_between_members_as_percent_of_their_mean_size": 5.3}}}]}